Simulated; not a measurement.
{"formula": "SrCaAu2", "space_group": "P4/mmm", "property": "electric field gradients and quadrupole couplings", "method": {"name": "r²SCAN", "program": "dft", "known_error": "These runs use's own PAW data, which differ from the ground state's."}, "notes": ["The gradients are for atoms at rest. Vzz is the tensor's principal value of largest size. A coupling is the size of eQVzz/h, for the isotope's tabulated quadrupole moment Q (Stone, IAEA, INDC(NDS)-0833, 2021).", "Spin–orbit coupling is left out, which can move the gradients at and beside Au. In our tests it moved some heavy elements' by next to nothing, and Bi's in Bi₂Se₃ by over half."], "caution": "Some of these results are doubtful; see the notes after them.", "values": {"sites": {"Sr": {"Vzz_1e21_V_per_m2": -2.04, "asymmetry": 0.0, "isotope": "87Sr", "quadrupole_coupling_size_MHz": 15.1, "highest_NQR_line_MHz": 2.51}, "Ca": {"Vzz_1e21_V_per_m2": 1.28, "asymmetry": 0.0, "isotope": "43Ca", "quadrupole_coupling_size_MHz": 1.27, "highest_NQR_line_MHz": 0.272}, "Au": {"Vzz_1e21_V_per_m2": -2.02, "asymmetry": 0.0, "Vzz_axis": "along c (towards a neighbouring Au)", "isotope": "197Au", "quadrupole_coupling_size_MHz": 26.7, "highest_NQR_line_MHz": 13.4}}}, "structure": {"cell": {"a": 3.719, "c": 7.368}, "sites": [["Sr", "1a", 0, 0, 0], ["Ca", "1b", 0, 0, 0.5], ["Au", "2h", 0.5, 0.5, 0.2753]], "relaxed_in": "r²SCAN", "starting_structure": "a calculated one from the Alexandria database"}, "ground_state": {"method": "r²SCAN", "program": "dft", "energy_above_hull_meV_per_atom": 51, "magnetic_order": "none"}, "notes_on_the_results": {"notes": ["At Au, a coarser mesh of k-points changes the gradient by 8%.", "By Löwdin's projections in the DFT code, Au's d orbitals hold 9.71 electrons, and dxy + dx²−y² − (dxz + dyz)/2 − dz² is 0.00, with z along the axis of Vzz. These counts move charge from anions to cations, so they compare only between sites with like neighbours, and to about 0.03 electron. A positive imbalance makes Vzz more positive, but uneven p orbitals, which aren't counted, often outweigh it.", "The gradient at Au is less sure than the known error says. Those of linear gold(I) were 11 to 38% too small, and those of square-planar gold(III) up to 1.9 mm/s off, most of all where the measured one is near zero.", "At Sr and Ca, a coarser mesh of k-points may change the gradient by up to a quarter, or by 0.04 × 10²¹ V/m² where it is small.", "The remaining notes are on the crystal's structure and ground state.", "Another structure of this formula, one from Alexandria in space group Amm2, lies 32 meV per atom below the crystal."]}, "run_times": {"this_property": ["r²SCAN single point with electric field gradients (4 atoms, 9,702 k-points): 1.8 min on 4 vCPUs (Intel Xeon).", "r²SCAN single point with electric field gradients on a coarser k-mesh as a check (4 atoms, 3,872 k-points): 66 s on 4 vCPUs (Intel Xeon).", "r²SCAN single point (4 atoms, 2,028 k-points): 13 s on 4 vCPUs (AMD EPYC).", "Together these used 12 vCPU-minutes."]}}